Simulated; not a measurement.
{"formula": "Hf2CuGe", "space_group": "P2_1/m", "property": "vacancy", "of": {"defect": "Ge vacancy", "charge": 0}, "method": {"name": "r²SCAN supercell, relaxed in a fixed cell", "program": "dft", "known_error": "In 25 pure metals the vacancy's energy was 0.3 eV from the measured one on average and up to 1.1 eV off; no alloy or metallic compound was checked, and of magnetic compounds only two oxides, whose O vacancies were 0.3 and 0.9 eV too high."}, "notes": ["It is in a supercell of 64 atoms that repeats every 10.6 Å.", "In the compound the chemical potential of Ge is at most its element's, and wherever it is lower, the vacancy costs less by as much.", "The values leave out spin–orbit coupling."], "values": {"formation_energy_with_its_atom_put_in_its_element_eV": 3.46, "the_same_with_no_atom_moved_eV": 3.58, "element_as": "Ge (space group Fd-3m)", "change_of_net_moment_muB": 0.0}, "structure": {"cell": {"a": 5.327, "b": 3.736, "c": 7.577, "beta": 110.67}, "sites": [["Hf", "2e", 0.2042, 0.25, 0.4314], ["Hf", "2e", 0.2113, 0.25, 0.9221], ["Cu", "2e", 0.6535, 0.25, 0.2901], ["Ge", "2e", 0.6564, 0.25, 0.7899]], "relaxed_in": "r²SCAN", "starting_structure": "a calculated one from the Alexandria database"}, "ground_state": {"method": "r²SCAN", "program": "dft", "energy_above_hull_meV_per_atom": 50, "magnetic_order": "none"}, "notes_on_the_results": {"notes": ["Relaxing moves the nearest atoms: 2 Cu by 0.18 Å inwards; 6 Hf by 0.01 Å inwards on average.", "A learned potential (PET-OMat) gave DFT its first guess, and found no other low minimum by pushing the atoms around this vacancy."]}, "run_times": {"this_property": ["The learned potential PET-OMat, relaxations of a supercell with a vacancy (63 atoms, 1 defect position): 29 s on 16 vCPUs (Intel Xeon).", "r²SCAN relaxation in a fixed cell, 2 runs (12 k-points, 4 steps): 43 s (64 atoms) and 1.9 min (63 atoms) on 16 vCPUs.", "r²SCAN single point, 5 runs: from 14 s (8 atoms, 1,176 k-points) to 6.7 min (63 atoms, 147 k-points) on 16 vCPUs, summing to 12 min.", "r²SCAN single point (8 atoms, 96 k-points): 17 s on 4 vCPUs (Intel Xeon).", "Together these used 4.1 vCPU-hours.", "Its runs, timed or not, include those on the perfect crystal, but not any shared ones behind its element's energy."]}}